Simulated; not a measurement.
{"formula": "Sc4HfAg", "space_group": "P4/mmm", "property": "relaxed structure and formation energy", "method": {"name": "r²SCAN", "program": "dft", "known_error": "On alloys and other crystals with few anions or none in our tests, it missed measured formation enthalpies by 0.05 eV per atom and volumes by 1.5% on average. Its competing phases and elements may have used any of our builds. Put on one zero, their energies agreed within 0.13 meV per atom in nine of ten, but about one magnetic run in fifty ended in another state."}, "notes": ["A learned potential took the relaxation's first steps, and DFT finished it. No distortion of lower symmetry was looked for, except any that an order of spins or orbitals brings, so the crystal may be unstable against one.", "The values with spin–orbit coupling rest on a further run, with no atom moved and the spins started along c. All the others leave it out.", "The hull is built from a list of measured and predicted phases of these elements, in the same method. Most of those were relaxed by a learned potential and then loosely by DFT, which in a few left the potential's cell as it was.", "In our tests the cohesive energies of 22 transition metals missed by 0.4 eV per atom on average, and a compound carries its elements' errors in proportion.", "The states at the Fermi level are averaged over about 0.1 eV.", "A label such as Sc1 counts that element's sites, in the structure's order.", "The formation energy is relative to hcp Sc (ferromagnetic in r²SCAN, unlike the real metal; the moments lower that metal by about 40 meV per Sc atom), hcp Hf and fcc Ag.", "Our list of phases has no other structure of this formula, so none was compared."], "caution": "Some of these results are doubtful; see the notes after them.", "structure": {"cell": {"a": 3.236, "c": 13.089}, "sites": [["Sc", "2g", 0, 0, 0.355], ["Sc", "2h", 0.5, 0.5, 0.1691], ["Hf", "1a", 0, 0, 0], ["Ag", "1d", 0.5, 0.5, 0.5]], "relaxed_in": "r²SCAN", "before_relaxation": {"source": "a calculated one from the Alexandria database", "space_group": "P4/mmm", "cell": {"a": 3.22, "c": 13.143}, "sites": [["Sc", "2g", 0, 0, 0.3538], ["Sc", "2h", 0.5, 0.5, 0.167], ["Hf", "1a", 0, 0, 0], ["Ag", "1d", 0.5, 0.5, 0.5]]}}, "values": {"formation_energy_eV_per_atom": -0.018, "energy_above_hull_meV_per_atom": 81, "cohesive_energy_eV_per_atom": 4.24, "band_gap_eV": 0.0, "states_at_fermi_level_per_eV_per_atom": 1.22, "unenhanced_sommerfeld_coefficient_mJ_per_K2_per_mol_of_atoms": 2.88, "density_g_per_cm3": 5.65, "volume_Å3_per_atom": 22.85, "magnetic_order": "antiferromagnetic", "kind_of_order_is_decided_in_this_method": true, "net_moment_μB_per_formula_unit": 0.0, "formation_energy_with_spin_orbit_eV_per_atom": -0.022, "band_gap_with_spin_orbit_eV": 0.0, "states_at_fermi_level_with_spin_orbit_per_eV_per_atom": 1.19, "dimensions_of_bonding": 3, "is_polar": false, "nearest_neighbours_Å": {"Sc–Ag": 2.97, "Sc–Hf": 3.18}, "neighbours": {"Sc1": "4 Ag at 2.97 Å and 8 Sc (4 at 3.24 and 4 at 3.34 Å)", "Sc2": "4 Hf at 3.18 Å and 8 Sc (4 at 3.24 and 4 at 3.34 Å) [cuboctahedron]", "Hf": "8 Sc at 3.18 Å and 4 Hf at 3.24 Å [cuboctahedron]", "Ag": "8 Sc at 2.97 Å and 4 Ag at 3.24 Å [cuboctahedron]"}, "lowest_mixture_of_other_formulas": [{"formula": "Sc2Ag", "space_group": "Fd-3m", "share_of_atoms": 0.5, "formation_energy_eV_per_atom": -0.195, "structure_is_from": "Alexandria"}, {"formula": "Sc", "share_of_atoms": 0.3}, {"formula": "ScHf5", "space_group": "P-62m", "share_of_atoms": 0.2, "formation_energy_eV_per_atom": -0.006, "structure_is_from": "the Materials Project"}], "energy_above_that_mixture_meV_per_atom": 81}, "notes_on_the_results": {"notes": ["DFT often gives a metal weak moments that the real one lacks, so this one's may not be real."]}, "run_times": {"relaxation_and_ground_state": ["The learned potential PET-MAD, first guess at the structure, which DFT may not use (6 atoms): 13 s on 4 vCPUs (Intel Xeon).", "r²SCAN single point, 20 runs: from 9 s (6 atoms, 256 k-points, light settings) to 2.1 min (12 atoms, 128 k-points, spin-polarised, light settings) on 4 vCPUs (AMD EPYC), summing to 16 min.", "r²SCAN single point, 5 runs (12 atoms, spin-polarised): from 19 s (128 k-points, light settings) to 1.9 min (392 k-points) on 16 vCPUs (AMD EPYC), summing to 4.1 min.", "r²SCAN relaxation, 5 runs (spin-polarised): from 17 s (6 atoms, 256 k-points, 4 steps) to 1.9 min (12 atoms, 392 k-points, 4 steps) on 16 vCPUs, summing to 4.9 min.", "r²SCAN single point with band energies (12 atoms, 392 k-points, bands at 100 k-points, spin-polarised): 56 s on 16 vCPUs (AMD EPYC).", "r²SCAN single point with density of states (12 atoms, 98 k-points, 784-point k-mesh for the density of states, spin-polarised): 23 s on 16 vCPUs (AMD EPYC).", "r²SCAN+SOC single point with density of states (12 atoms, 98 k-points, 784-point k-mesh for the density of states): 76 s on 16 vCPUs (AMD EPYC).", "Together these used 4.2 vCPU-hours."]}}